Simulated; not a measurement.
{"what": "Modifying a surface, as before an etch: added Br, on bare Al(110)", "coverage": "16 Br atoms in the cell, which is 17.8 per nm², or 2 for each (1×1) cell of the unreconstructed face", "series": "The coverage changes, through 1, 2, 4, 6, 8, 12 and 16 in the cell.", "method": "Plane-wave PAW DFT in our DFT code, with a smooth cutoff centred on 570 eV, a shifted 3×4 mesh, a dipole correction, and Gaussian smearing of 0.2 eV, extrapolated to zero. Slabs and gases were relaxed in r²SCAN+rVV10. RPBE and rev-vdW-DF2 are single points on the r²SCAN+rVV10 structures and lattice, and of those only rev-vdW-DF2 has dispersion. The cell keeps the untreated lattice, so a modified layer can be strained. Energies have no zero-point, thermal or spin–orbit terms, and none is a barrier. Each slab's energy had a search for lower electronic states, spin-polarised ones included. Each gas is the lowest of a few shapes, in each functional's own lowest spin, which needn't be the measured ground state.", "starting_surface": "Al₆₄, over 90.0 Å². The slab was cut from the bulk crystal, with 8 atomic layers. The lowest 3 are held at the bulk's places.", "search": "Basin hopping with short anneals, on the learned potentials PET-MAD-XS and PET-MAD-S (1.6), which have no spin, tried 16,675 structures, with the added atoms on the surface, in its bonds and beneath it. From the lowest, 200 more were tried on another learned potential. In at least one round the lowest there didn't count, as part of its layer had come off or stood too high. The lowest structures at a lower coverage (repeated at other sites) and with other added elements were also tried here, first on a learned potential. The surface's own atoms could move, but none was added or lost. A structure didn't count if a molecule had come off, if two like added atoms had bonded, if one lay among the held atoms, or if it stood over 6 Å above the starting top. As that limit had refused lower structures here, a last search of 4,945 more, and then on the other potential, allowed 9 Å. DFT calculated 20 of them and relaxed 12, with PET-MAD-S choosing the optimiser's steps. DFT ranked them without spin, apart from the few that had a search for lower states. The lowest in this cell needn't be the real surface's form, nor one that it can reach.", "known_errors": "This kind's check against measurements passed for structures, and missed for energies and levels. In r²SCAN+rVV10, 25 bond lengths of adatoms on metals, Si and Ge were off by a mean 1.3% (0.03 Å), and the commonest site was right in all 30 layers, though for I on Ni(100) the lowest structure was a rebuilt one, and not the measured overlayer. It overbound H, O, Cl and I on metals by a mean 12% of the bond to the free atom (0.41 eV in 14 cases, against a mark of 8%), and by 28% in the four with a halogen. On those 14, rev-vdW-DF2 erred by 12% and RPBE by 5%. They take the lowest calculated coverage, which can be below the measured one. In r²SCAN+rVV10, eight changes of a work function, ionisation energy or electron affinity were off by a mean 38% (0.51 eV, against a mark of 25%), and 11 of 12 measured signs were right. The largest error was 87% (2.6 eV), for O on diamond, where the search found a rebuilt layer that the real surface needn't have. Against nine measured enthalpies of reactions among main-group gases, the bare electronic energies were off by a mean 2% (0.16 eV) in r²SCAN+rVV10, 8% in RPBE, 5% in rev-vdW-DF2 and 2% in HSE06. Against four of tungsten's fluorides, which also lack spin–orbit coupling, r²SCAN+rVV10 overbound by a mean 7% (0.9 eV). Removal energies haven't been checked against measurements, and aren't etch rates. They can jump by several eV between coverages, with how well the hole heals. Of about 1,600 whose remaining atoms another calculation also reached, a fifth were over 10% lower with the rest in its lowest known form. RPBE's removal energies can be far below the others'. In one test each on Si, TiN and HfO₂, relaxing the slabs in RPBE at its own volume raised them by 1, 5 and 19% (up to 0.65 eV), which closed under a fifth of that difference. A second search, twice as hard and from another seed, ended over 0.05 eV a cell above or below the first in 3 of 78 plain overlayers, and in 33 of 76 rebuilt layers. Those 33 differed by a median 3% of the mean reaction energy (0.04 eV), and four by over 10%. On the same structures and one k-point, VASP differed from our DFT code by a mean 0.7% in both 173 reaction energies (0.01 eV) and 100 removal energies (0.03 eV). Lower structures can still have been missed. A rebuilt layer's shift of levels depends on the structure that its search ended in, which all the methods share. In 76 such layers a second search moved it by a mean 22% (0.24 eV) in r²SCAN+rVV10, and by up to 2 eV, with a change of sign. It moved 78 plain overlayers' shifts by a mean 4%, and seven of those by 0.05 to 0.5 eV.", "doubts": ["Some of these results are doubtful; see the notes after them."], "lowest_structure_in_r²SCAN+rVV10": "Back bonds broken in the cell: 26. Added atoms that lie beneath a neighbour: 5. Atoms other than H, N, O, S and halogens that lie over 1.2 Å from the starting places that they best match: 4 Al (up to 6.8 Å; 4 lifted by over 1.5 Å, and at most 6.6).", "reaction_energies_eV (negative is downhill)": [{"reaction": "1/2 Br₂(g) → Br(surface)", "mean_from_the_starting_surface": {"r²SCAN+rVV10": -1.96, "RPBE": -1.51, "rev-vdW-DF2": -1.82}, "methods_on_its_sign": "they agree", "mean_from_12_to_16_in_the_cell": {"r²SCAN+rVV10": -1.84, "RPBE": -1.51, "rev-vdW-DF2": -1.75}}, {"reaction": "Br(g) → Br(surface)", "mean_from_the_starting_surface": {"r²SCAN+rVV10": -3.12, "RPBE": -2.62, "rev-vdW-DF2": -3.06}, "methods_on_its_sign": "they agree"}, {"reaction": "HBr(g) → Br(surface) + 1/2 H₂(g)", "mean_from_the_starting_surface": {"r²SCAN+rVV10": -1.43, "RPBE": -1.03, "rev-vdW-DF2": -1.38}, "methods_on_its_sign": "they agree"}], "taking_off_an_atom": {"about": "The energy to take one atom of the surface into the gas, alone or with ligands from within 5 Å. PET-MAD-S ranked up to 12 unlike atoms that have enough within that reach, mostly with only their own and the nearest others, and DFT relaxed what the easiest of those left behind. That had no further search, so each value is an upper bound on its reaction's energy in this cell. A lone atom was taken from a modified site. Bonds and moves are net changes, since a like atom can drop into the hole. Only these products were tried.", "from_this_surface": [{"leaves_as": "AlBr₃(g)", "its_unpaired_electrons_in_r²SCAN+rVV10": 0, "energy_eV": {"r²SCAN+rVV10": 0.97, "RPBE": -0.21, "rev-vdW-DF2": 0.86}, "methods_on_the_sign": "they disagree, though the two with dispersion agree", "bonds_cut": {"Al–Br": 2}, "net_bonds_gained_by_the_rest": {"Al–Br": 1}, "its_ligands": "It had 3 of its 3 ligands already.", "atoms_tried": 4, "largest_move_of_the_rest_Å": 1.05}, {"leaves_as": "AlBr(g)", "its_unpaired_electrons_in_r²SCAN+rVV10": 0, "energy_eV": {"r²SCAN+rVV10": 2.57, "RPBE": 1.97, "rev-vdW-DF2": 2.17}, "methods_on_the_sign": "they agree", "bonds_cut": {"Al–Br": 3}, "its_ligands": "It had 1 of its 1 ligand already.", "atoms_tried": 4, "largest_move_of_the_rest_Å": 1.95, "doubts": ["Some of these results are doubtful; see the notes after them."], "notes_on_the_results": {"doubts": ["In RPBE the program warned of: density in vacuum.", "In rev-vdW-DF2 the program warned of: density in vacuum."]}}], "from_the_starting_surface": [{"leaves_as": "Al(g)", "its_unpaired_electrons_in_r²SCAN+rVV10": 1, "energy_eV": {"r²SCAN+rVV10": 3.92, "RPBE": 3.27, "rev-vdW-DF2": 3.48}, "methods_on_the_sign": "they agree", "bonds_cut": {"Al–Al": 7}, "atoms_tried": 3, "largest_move_of_the_rest_Å": 0.09}]}, "the_modified_layer": {"about": "All in r²SCAN+rVV10, as means over each group. For the surface's own atoms, two numbers are the values before and after the modification. Bonds are judged by distance. A back bond joins two of the starting surface's atoms, other than H and terminal groups, and counts as broken once it's 25% longer or another atom has gone into it. ICOHP (more negative for a stronger covalent bond, and not a bond energy) and the bond order ICOBI come from our DFT code's own, still provisional projection, and compare only between bonds of the same elements. Bader's charges are left out where their basins are in doubt. Löwdin's depend on the projection, and show only trends.", "added_atoms": [{"atoms": "8 Br, bonded to 1 Al", "height_over_those_Å": 0.75, "Bader_charge_e": -0.78, "Löwdin_charge_e": -0.22, "Br–Al": {"length_Å": 2.252, "range_Å": [2.22, 2.31], "ICOHP_eV": -6.64, "ICOBI": 0.95}}, {"atoms": "5 Br, bonded to 2 Al, with at least one of those over 0.6 Å above it", "height_over_those_Å": -0.01, "Bader_charge_e": -0.82, "Löwdin_charge_e": -0.06, "Br–Al": {"length_Å": 2.465, "range_Å": [2.33, 2.72], "ICOHP_eV": -4.35, "ICOBI": 0.59}}, {"atoms": "3 Br, bonded to 2 Al", "height_over_those_Å": 1.51, "Bader_charge_e": -0.81, "Löwdin_charge_e": -0.11, "Br–Al": {"length_Å": 2.536, "range_Å": [2.4, 2.6], "ICOHP_eV": -3.7, "ICOBI": 0.52}}], "lowest_and_highest_added_atom_over_the_starting_top_Å": [0.77, 8.4], "mean_distance_to_the_nearest_like_added_atom_Å": {"Br": 3.68}, "the_surface's_atoms": [{"atoms": "8 Al, bonded to 1 Br of the added atoms", "rise_Å": 0.05, "Bader_charge_e": [0.0, 0.4], "change_of_Löwdin_charge_e": 0.1, "back_bonds_an_atom": {"before": 9.0, "kept": 7.5, "broken": 1.5}, "kept_back_bonds": {"to": "Al", "length_Å": [2.808, 2.855], "ICOHP_eV": [-1.9, -2.0], "ICOBI": [0.291, 0.313]}}, {"atoms": "4 lifted Al, bonded to 4 Br of the added atoms", "rise_Å": 5.23, "Bader_charge_e": [-0.07, 2.37], "change_of_Löwdin_charge_e": 0.64, "back_bonds_an_atom": {"before": 7.0, "kept": 0.0, "broken": 7.0}}], "broken_back_bonds_in_the_cell": 26}, "levels_eV": {"work_function_before_and_after": {"r²SCAN+rVV10": [4.18, 5.54], "RPBE": [4.03, 5.36], "rev-vdW-DF2": [4.26, 5.58]}, "its_change": {"r²SCAN+rVV10": 1.36, "RPBE": 1.33, "rev-vdW-DF2": 1.32}}, "other_structures": {"others_that_r²SCAN+rVV10_relaxed_to_within_0.01_to_0.2_eV_a_cell": 2, "some_with_other_sites_or_bonds (which needn't be the next lowest)": [{"r²SCAN+rVV10_energy_above_this_one_eV_a_cell": 2.22, "added_atoms": "6 Br bonded to 2 Al, with at least one of those over 0.6 Å above it; 5 Br bonded to 1 Al; 4 Br bonded to 2 Al; 1 Br bonded to 1 Al, with at least one of those over 0.6 Å above it. Broken bonds of the surface's own: 26."}]}, "structure": {"about": "Relaxed in r²SCAN+rVV10, in Cartesian Å, and without its 40 deepest atoms.", "cell": [[11.281, 0.0, 0.0], [0.0, 7.977, 0.0], [0.0, 0.0, 29.0]], "added": ["Br 9.84 1.91 20.21", "Br 4.29 1.89 19.96", "Br 1.23 3.82 18.10", "Br 0.99 0.00 17.97", "Br 6.91 7.93 17.93", "Br 6.93 3.80 17.89", "Br 3.95 5.90 16.74", "Br 9.77 1.88 16.35", "Br 4.21 1.87 16.22", "Br 9.69 5.85 16.15", "Br 0.97 0.02 14.22", "Br 6.18 4.27 14.14", "Br 2.24 4.00 14.08", "Br 7.78 0.21 13.90", "Br 9.88 3.93 12.63", "Br 4.25 7.92 12.58"], "others": ["Al 11.10 2.11 18.39", "Al 5.77 1.88 18.26", "Al 10.84 7.75 16.06", "Al 4.21 4.09 15.45", "Al 8.58 7.96 11.75", "Al 11.27 7.95 11.68", "Al 5.60 3.98 11.68", "Al 2.92 3.96 11.65", "Al 9.90 5.73 10.76", "Al 4.26 1.74 10.73", "Al 9.90 2.18 10.70", "Al 4.25 6.18 10.67", "Al 1.43 1.98 10.44", "Al 1.43 5.97 10.44", "Al 7.08 5.96 10.42", "Al 7.06 2.03 10.42", "Al 0.02 3.98 9.07", "Al 5.67 0.00 9.06", "Al 2.82 7.97 9.06", "Al 8.47 3.99 9.05", "Al 8.49 0.00 8.97", "Al 11.25 7.97 8.94", "Al 5.61 3.99 8.91", "Al 2.86 3.98 8.91"]}, "notes_on_the_results": {"doubts": ["In RPBE the program warned of: density in vacuum.", "In rev-vdW-DF2 the program warned of: density in vacuum."]}, "run_times": ["r²SCAN+rVV10 relaxation of the starting surface in our DFT code, with other functionals' single points (64 atoms): 290 s on 16 vCPUs (AMD EPYC).", "r²SCAN+rVV10 relaxations of a gas in our DFT code, with other functionals' single points, 7 runs (1 to 4 atoms): 29 to 1,029 s each on 8 vCPUs (AMD EPYC, AMD EPYC 9755).", "relaxations with the treatment undone, on the learned potential PET-MAD-S (1.6): 28 s on 32 vCPUs (AMD EPYC 9755).", "r²SCAN+rVV10 relaxations of the surfaces that products leave behind, in our DFT code, with other functionals' single points, 2 runs (63 to 78 atoms): 539 to 1,008 s each on 32 vCPUs (AMD EPYC, AMD EPYC 9755).", "basin hopping on the learned potentials PET-MAD-XS and PET-MAD-S (1.6), 3 runs (80 atoms): 1,811 to 2,090 s each on 16 vCPUs (AMD EPYC, Intel Xeon).", "random changes to structures, with no calculation, 3 runs: 5 to 6 s each on 4 vCPUs (Intel Xeon).", "relaxations with a learned potential, and not DFT, 6 runs (80 atoms): 1 to 23 s each on one shared H100.", "r²SCAN+rVV10 relaxations of a coverage's candidates in our DFT code, with other functionals' single points, 2 runs (80 atoms): 946 to 1,108 s each on 32 vCPUs (AMD EPYC)."]}